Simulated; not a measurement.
{"formula": "Ca3Au2Ga4", "space_group": "C2/m", "property": "surface energy and work function", "of": {"face": "(2 0 -1)", "termination": "half a plane of Ca, with Au at 0.37 Å beneath it as cut"}, "method": {"name": "r²SCAN on a slab", "program": "dft", "known_error": "In our r²SCAN tests, work functions were 0.2 eV too low on average and up to 0.7 (37 faces of 16 crystals), and five elements' mean surface energies within 21% of measurement; compounds' are untested."}, "notes": ["The surface stress is rough: in our test on one face of a metal, it went from 0.8 to 1.9 N/m with the mesh and the thickness.", "The cut leaves half of one plane on each side, and a face that ends in a whole plane can have very different values.", "The cut breaks 16.2 Ca–Au (3.10 to 3.15 Å), 16.2 Ca–Ga (3.04 to 3.33 Å), 5.4 Au–Ga (2.66 Å) and 2.7 Ca–Ca (3.66 Å) bonds per nm², for the two new faces together.", "The slab is bare and stoichiometric. A learned potential (PET-OMat) chose its cut and starting positions, from which r²SCAN relaxed it, with its middle held. A reconstruction may have been missed, and no other thickness was tried.", "The values leave out spin–orbit coupling."], "values": {"surface_energy_J_per_m2": 1.03, "work_function_eV": 3.24, "tensile_surface_stress_averaged_over_directions_N_per_m": 0.0, "outer_atoms_move_out_from_slab_middle_A": {"Ca": -0.34}}, "structure": {"cell": {"a": 10.825, "b": 4.45, "c": 8.651, "beta": 111.84}, "sites": [["Ca", "2a", 0, 0, 0], ["Ca", "4i", 0.3191, 0, 0.3517], ["Au", "4i", 0.4021, 0, 0.7328], ["Ga", "4i", 0.0169, 0, 0.3593], ["Ga", "4i", 0.2549, 0, 0.9202]], "relaxed_in": "r²SCAN", "starting_structure": "a calculated one from the Alexandria database", "slab": {"atoms": 54, "thickness_A": 15.7, "surface_cell": {"a": 4.45, "b": 16.65, "gamma": 90.0}}}, "ground_state": {"method": "r²SCAN", "program": "dft", "energy_above_hull_meV_per_atom": 14, "magnetic_order": "none"}, "notes_on_the_results": {"notes": ["Relaxing forms new Au–Ga bonds of 2.69 Å in place of severed ones.", "Another cut of this face gives 1.05 J/m², as the mean of its two sides."]}, "run_times": {"this_property": ["The learned potential PET-OMat, first guess at the structure, which DFT may not use (9 atoms): 8 s on 4 vCPUs (AMD EPYC).", "The learned potential PET-OMat, screening and relaxations of candidate slabs, 3 runs (at most 112 atoms): from 1.7 min (1 face) to 5.9 min (15 faces) on 16 vCPUs, summing to 9.4 min.", "r²SCAN relaxation in a fixed cell, 6 runs (cell with vacuum): from 47 s (18 atoms, 81 k-points, 4 steps) to 4.0 min (54 atoms, 27 k-points, 5 steps) on 16 vCPUs, summing to 14 min.", "r²SCAN single point, 10 runs: from 29 s (9 atoms, 1,183 k-points) to 3.3 min (54 atoms, 52 k-points, cell with vacuum) on 16 vCPUs, summing to 16 min.", "Together these used 10 vCPU-hours.", "These runs were for 6 cuts of its faces together."]}}